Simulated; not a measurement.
{"formula": "CdCl2", "space_group": "R-3m", "property": "relaxed structure and ground state", "method": {"name": "RPBE", "program": "dft", "in_general": "The crystal is relaxed with density functional theory in a plane-wave PAW code, using RPBE, a GGA functional, with spin. DFT starts from a learned potential's guess (PET-MAD or PET-OMat) where that lies near the starting structure, and from the starting structure too where the guess goes far. A few collinear magnetic orders are tried wherever a moment survives, and the relaxation keeps the starting symmetry unless such an order lowers it. All this is at 0 K, for perfectly ordered crystals, without zero-point energy, spin–orbit coupling, a Hubbard U or long-range dispersion forces."}, "caution": "Some of these results are doubtful; see the notes after them.", "values": {"volume_Å3_per_atom": 33.12, "density_g_per_cm3": 3.06, "formation_energy_eV_per_atom": -1.097, "band_gap_eV": 3.71, "least_direct_gap_eV": 3.72, "magnetic_order": "none"}, "structure": {"cell": {"a": 3.985, "c": 21.679}, "sites": [["Cd", "3a", 0, 0, 0], ["Cl", "6c", 0, 0, 0.267]], "relaxed_in": "RPBE", "starting_structure": "a measured one from the Crystallography Open Database", "before_relaxation": {"space_group": "R-3m", "cell": {"a": 3.853, "c": 17.458}, "sites": [["Cd", "3a", 0, 0, 0], ["Cl", "6c", 0, 0, 0.25]]}}, "measured": ["Measured at an unlisted temperature: a = 3.853 Å and c = 17.458 Å (Zeitschrift für Kristallographie 74, 546, 1930; COD 1011332). Cells that old were often given in kX units, and so may be 0.2% too short. The relaxed volume is 32.8% larger. In the measured cell, the relaxed fractional coordinates put every atom within 0.30 Å of its measured place."], "notes_on_the_results": {"notes": ["Relaxed CdCl₂: space group R-3m, 3 atoms in the primitive cell, 33.12 Å³ per atom, 3.06 g/cm³", "Neighbours: Cd has 6 Cl at 2.71 Å [CdCl₆ octahedron, angles 85 to 95°]. Cl has 3 Cd at 2.71 Å. The shortest Cd–Cd distance is 3.98 Å.", "The strongest bonds, judged by their lengths, form layers, and the shortest contact between those is Cl–Cl at 4.92 Å.", "DFT ends in this structure from a learned potential's guess, which lay near the starting structure.", "Formation energy: −1.097 eV per atom, from hcp Cd (space group P6_3/mmc) and Cl₂ molecules.", "Magnetism: no moments survive from a start with parallel spins.", "Band gap (RPBE): 3.71 eV, indirect, from a point near k = (0, 0.22, 1.17) to Γ. The least direct gap is 3.72 eV, at Γ. Here k is in the reciprocal axes of the conventional cell."], "on_the_method": {"caveats": ["Its layers, chains or molecules are all but unbound in this functional, so its volume probably depends on where the relaxation stopped."]}}, "run_times": {"this_calculation": ["RPBE single point (3 atoms, 108 k-points, spin-polarised): 4 s on 4 vCPUs (AMD EPYC).", "RPBE relaxation, 3 runs (3 atoms): from 3 s (108 k-points, 2 steps) to 12 s (108 k-points, 13 steps) on 4 vCPUs (AMD EPYC), summing to 18 s.", "RPBE single point with band energies, 2 runs (3 atoms, 108 k-points): 1 s (bands at 37 k-points) and 2 s (bands at 81 k-points) on 4 vCPUs (AMD EPYC).", "Together these used 1.7 vCPU-minutes."]}}